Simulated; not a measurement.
{"formula": "Dy3BeCrS7", "space_group": "P6_3", "property": "piezoelectric response", "method": {"name": "r²SCAN, from the Berry phases and stresses of strained cells, the Born charges and the vibrations at Γ, at 0 K, with those charges from Berry phases, and with the electronic permittivity in HSE06, in its magnetic order", "program": "our DFT code", "known_error": "In our tests of r²SCAN on three crystals like wurtzite, d₃₃ was 2 to 20% from the measured one, and a soft crystal's coefficients, or those whose electrons' and atoms' parts largely cancel, can be much further off; none of those tests used our PAW files with 4f in the core or was on a magnet."}, "notes": ["Perturbation theory here doesn't take r²SCAN with spin, so the electronic permittivity, on which k² and g rest in part, is HSE06's. In our tests HSE06's electronic permittivity was 5% below the measured one in MnO, and 7 to 25% below PBEsol+U's in four oxides.", "The coefficients are the independent ones of one domain, in Voigt's notation, with x along a and y in the plane of a and b. e is for a held strain, and d for a free crystal. Both change sign in the inverted crystal.", "The remaining notes are on the crystal's structure and ground state.", "Dy is calculated as trivalent, with its 4f electrons held in the core, so their moment and levels are left out. Its PAW file is pslibrary's, regenerated with an added f projector that was set by agreement with VASP.", "r²SCAN can choose the wrong magnetic order, or give one to a crystal that really has none."], "caution": "The crystal's structure or ground state is in some doubt; see the notes after the results.", "structure": {"cell": {"a": 9.552, "c": 6.016}, "sites": [["Dy", "6c", 0.1552, 0.3949, 0], ["Be", "2b", "1/3", "2/3", 0.4127], ["Cr", "2a", 0, 0, 0.3301], ["S", "2b", "1/3", "2/3", 0.7629], ["S", "6c", 0.096, 0.2275, 0.5863], ["S", "6c", 0.1005, 0.5785, 0.2788]], "relaxed_in": "r²SCAN", "starting_structure": "a calculated one from the Materials Project"}, "values": {"largest_longitudinal_e_C_per_m2": 0.72, "largest_longitudinal_d_pC_per_N": 6.7, "largest_shear_d_pC_per_N": 7.8, "size_of_hydrostatic_d_pC_per_N": 3.3, "largest_longitudinal_g_mV_m_per_N": 50.1, "largest_thickness_coupling_k2_percent": 3.0, "largest_shear_thickness_coupling_k2_percent": 1.9, "largest_clamped_film_e31f_C_per_m2": 0.52, "largest_harvesting_figure_GPa": 2.0, "e_C_per_m2": {"e14": -0.05, "e15": 0.27, "e31": -0.04, "e33": -0.72}, "d_pC_per_N": {"d14": -1.0, "d15": 5.9, "d31": 1.7, "d33": -6.7}, "elastic_constants_GPa": {"C11": 111, "C12": 27.4, "C13": 40.6, "C33": 128, "C44": 46.7}}, "ground_state": {"method": "r²SCAN", "program": "our DFT code", "energy_above_hull_meV_per_atom": 43, "magnetic_order_without_4f_moments": "antiferromagnetic"}, "notes_on_the_results": {"notes": ["The longitudinal e is largest in size along c, at −0.72 C/m². Of that, −0.14 comes from the electrons with the atoms held, and −0.58 from the atoms' shifts, to which the vibration at 97 cm⁻¹ (48% S, 32% Cr and 19% Dy, by kinetic energy) gives −0.49.", "A plate's most nearly longitudinal thickness vibration has a coupling k² of up to 3.0%, with the plate's normal along c. Along it, the static permittivity with the cell held is 14.6, and the stiffness against stretching is 128 GPa. A shear thickness vibration's k² is up to 1.9%, with the normal along any direction 31° from c. Its motion is along (x, y, z) = (0.86, 0.01, −0.50) if the normal lies between x and z, with an e of 0.32 C/m² in size and a stiffness at zero field of 41.0 GPa. The static permittivity along that normal is 14.7.", "In a film that its substrate holds in the plane, the transverse coefficient e₃₁,f, which is the charge on its faces for a stretch in the plane, is up to 0.52 C/m² in size, with the film's normal along any direction 57° from c. With that normal, e₃₁,f is −0.52 C/m² for a stretch along (x, y, z) = (−0.54, 0.07, 0.84) if the normal lies between x and z, against −0.03 for one across that. Of the −0.52, −0.12 comes from the electrons with the atoms held, and −0.40 from the atoms' shifts. The harvesting figure e₃₁,f²/ε is up to 2.0 GPa, with the normal along any direction 57° from c, where the film's relative permittivity is 14.9.", "In size, the largest longitudinal d is 6.7 pC/N, along c. The largest voltage coefficient g of a plate with electrodes on its faces, which is d over the free crystal's permittivity, both along its normal, is 50.1 mV m/N, along c. The largest shear coefficient of any cut is 7.8 pC/N in size, with the field along any direction 31° from c, and the shear in a plane that contains the field. The hydrostatic coefficient, which is the polarisation that an equal pressure on all sides gives, is 3.3 pC/N in size. For a field along the polar axis, in whichever sense gives the larger result, the least of the three principal strain coefficients is −1.7 pC/N.", "For comparison, the crystal was relaxed again and calculated wholly in PBEsol, with a U of 2.8 eV on Cr. Its volume there is 4.1% smaller. Its gap on the k-mesh is then 1.02 eV. That gives a largest longitudinal e of 0.67 C/m² and d of 8.1 pC/N. That relaxation, and any run in PBEsol with phonons or Berry phases, count in this record's times, but not in its values.", "The remaining notes are on the crystal's structure and ground state.", "Without a U, the gap in r²SCAN of a compound with moments on an open d shell can be several times too narrow."]}, "run_times": {"this_property": ["Our DFT code, r²SCAN finite-difference Γ-point phonons with their ground state (24 atoms, 80 k-points, spin-polarised): 41 min on 16 vCPUs (AMD EPYC).", "Our DFT code, r²SCAN single point with Berry-phase polarisation, 30 runs (24 atoms, 96 k-points, spin-polarised): 25 to 85 s each on 16 vCPUs (AMD EPYC), summing to 31 min.", "Our DFT code, HSE06 single point (24 atoms, 36 k-points, spin-polarised): 12 min on 16 vCPUs (AMD EPYC).", "Our DFT code, HSE06 DFPT permittivity and Born charges with their ground state (24 atoms, 36 k-points, spin-polarised): 5.4 h on 32 vCPUs (AMD EPYC).", "Our DFT code, PBEsol+U single point (24 atoms, 36 k-points, spin-polarised): 60 s on 4 vCPUs (AMD EPYC).", "Our DFT code, PBEsol+U single point (24 atoms, 112 k-points, spin-polarised): 37 s on 16 vCPUs (AMD EPYC).", "Our DFT code, PBEsol+U relaxation (24 atoms, 36 k-points, spin-polarised, 8 steps): 2.1 min on 16 vCPUs (AMD EPYC).", "Our DFT code, PBEsol+U single point with band energies, 3 runs (24 atoms, 112 k-points, spin-polarised): from 38 s (bands at 4 k-points) to 69 s (bands at 59 k-points) on 16 vCPUs (AMD EPYC), summing to 2.6 min.", "Our DFT code, PBEsol+U DFPT Γ-point phonons, permittivity and Born charges with their ground state (24 atoms, 96 k-points, 288-point k-mesh for the field's response in a reduced basis, spin-polarised): 50 min on 32 vCPUs (AMD EPYC).", "Our DFT code, PBEsol+U single point with Berry-phase polarisation, 5 runs (24 atoms, 200 k-points, spin-polarised): 2.9 to 6.1 min each on 16 vCPUs (AMD EPYC), summing to 22 min.", "Together these used 227 vCPU-hours."]}}